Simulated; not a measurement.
{"formula": "Li5PuO5", "space_group": "C2/m", "property": "band gap", "method": {"name": "HSE06, without phonons or spin–orbit coupling", "program": "dft", "known_error": "We have no test on such magnets, and in our tests on four magnetic dioxides of actinides HSE06 missed the measured gap by 0.3 eV on average."}, "notes": ["Whether the gap is direct is judged in the zone of the magnetic cell, which is twice as large as the crystal's primitive cell and folds its bands.", "Spin–orbit coupling, which is left out, splits a partly filled f shell, and may change this gap markedly.", "The remaining notes are on the crystal's structure and ground state.", "A partly filled 5f shell has several states in r²SCAN, and a calculation can end in one that is up to 0.1 eV per atom above the lowest, with another gap and another ranking of the magnetic orders.", "r²SCAN puts the filled 5f levels of plutonium too high and the empty ones too low, so the real gap may be much wider than r²SCAN's, as it was by 1.5 to 2 eV in our tests of three dioxides.", "r²SCAN can choose the wrong magnetic order, or give one to a crystal that really has none."], "caution": "The crystal's structure or ground state is in some doubt; see the notes after the results.", "structure": {"cell": {"a": 9.888, "b": 4.33, "c": 6, "beta": 111.04}, "sites": [["Li", "2a", 0, 0, 0], ["Li", "4i", 0.287, 0, 0.1601], ["Li", "4i", 0.3138, 0, 0.6376], ["Pu", "2c", 0, 0, 0.5], ["O", "2d", 0, 0.5, 0.5], ["O", "4i", 0.149, 0, 0.3185], ["O", "4i", 0.1709, 0, 0.824]], "relaxed_in": "r²SCAN", "starting_structure": "a calculated one from the Alexandria database"}, "values": {"band_gap_eV": 3.08, "gap_type": "direct", "least_direct_gap_eV": 3.08, "band_gap_with_spin_orbit_eV": null}, "ground_state": {"method": "r²SCAN", "program": "dft", "energy_above_hull_meV_per_atom": 17, "band_gap_eV": 1.29, "band_gap_with_spin_orbit_eV": 1.24, "magnetic_order": "antiferromagnetic"}, "notes_on_the_results": {"notes": ["HSE06 with spin–orbit coupling isn't set up here for magnets. The change that the coupling makes in r²SCAN would leave a gap of 3.03 eV, but what it does to this partly filled shell there needn't hold in HSE06.", "The remaining notes are on the crystal's structure and ground state.", "The ground state's moments on plutonium are the spins alone, without the orbital moments that spin–orbit coupling brings. The real moments on plutonium, and their order, may be quite different, or they may vanish."]}, "run_times": {"this_property": ["HSE06 single point, 2 runs (22 atoms, 32 k-points, spin-polarised): 3.1 to 7.9 min each on 16 vCPUs.", "PBEsol+U single point, 2 runs (22 atoms, 12 k-points, spin-polarised): 7 to 8 s each on 4 vCPUs (AMD EPYC).", "PBEsol+U search for the lowest filling of the orbitals (22 atoms, 12 k-points, spin-polarised, light settings): 28 s on 4 vCPUs (AMD EPYC).", "Together these used 3.0 vCPU-hours."]}}